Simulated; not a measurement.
{"formula": "Ag4Sb3Te8", "space_group": "C2/m", "property": "plasma frequency and Fermi velocity", "method": {"name": "r²SCAN+rVV10", "program": "The DFT code and BoltzTraP2 26.3.1", "known_error": "In our tests on 28 metals, its plasma frequencies missed the measured ones by 13% in the median and were mostly too high, most of all in the magnets Fe and FeSn, at 1.7 and 2.6 times the measured."}, "notes": ["BoltzTraP2 interpolated the bands from 2796 irreducible k-points. The sums over the Fermi surface are at 300 K, without spin–orbit coupling. The plasma frequency is Drude's, unscreened. All electrons are taken to have one mean free path λ, which isn't calculated. Correlations that make electrons heavier are left out."], "structure": {"cell": {"a": 11.889, "b": 11.808, "c": 8.459, "beta": 134.47}, "sites": [["Ag", "2a", 0, 0, 0], ["Ag", "2c", 0, 0, 0.5], ["Ag", "4e", 0.25, 0.25, 0], ["Sb", "2d", 0, 0.5, 0.5], ["Sb", "4f", 0.25, 0.25, 0.5], ["Te", "4g", 0, 0.2324, 0], ["Te", "4h", 0, 0.2438, 0.5], ["Te", "4i", 0.227, 0, 0.9935], ["Te", "4i", 0.2961, 0, 0.5981]], "relaxed_in": "r²SCAN+rVV10", "starting_structure": "a calculated one from the Alexandria database"}, "values": {"plasma_frequency_eV": 3.38, "rms_fermi_velocity_1e5_m_per_s": 5.66, "resistivity_times_mean_free_path_1e-16_ohm_m2": 26.3, "lowest_plasma_frequency_eV": 3.2, "highest_plasma_frequency_eV": 3.5, "resistivity_times_mean_free_path_along_best_axis_1e-16_ohm_m2": 24.8, "resistivity_times_mean_free_path_along_worst_axis_1e-16_ohm_m2": 29.6}, "ground_state": {"method": "r²SCAN+rVV10", "program": "dft", "energy_above_hull_meV_per_atom": 69, "magnetic_order": "none"}, "notes_on_the_results": {"notes": ["The plasma frequency is 3.50 eV at 6° from a, 3.43 along b and 3.20 at 6° from the normal to the ab plane, with a root mean square of 3.38. On their own k-mesh, these sums have 0.38 states per eV and atom at the Fermi level.", "The resistivity times λ is 24.8 × 10⁻¹⁶ Ω m² at 7° from a, 24.9 along b and 29.6 at 7° from the normal to the ab plane, with a harmonic mean of 26.3."]}, "run_times": {"this_property": ["r²SCAN+rVV10 single point with band energies, 12 runs (15 atoms, 5×5×5 k-mesh): from 38 s (bands at 60 k-points) to 3.0 min (bands at 932 k-points) on 16 vCPUs (Intel Xeon), summing to 18 min.", "BoltzTraP2, band interpolation and Boltzmann transport, 5 runs (15 atoms, 7 bands): from 2 s (60 irreducible k-points) to 44 s (2,796 irreducible k-points) on 4 vCPUs (AMD EPYC), summing to 59 s.", "Together these used 4.8 vCPU-hours."]}}